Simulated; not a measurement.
{"formula": "AlN", "space_group": "P6_3mc", "property": "shifts of the vibrations at Γ with pressure", "method": {"name": "harmonic modes at Γ, from force constants by perturbation theory in r²SCAN, in cells with 2% less and more volume, with the shape and atoms relaxed", "program": "The DFT code, with our own scripts for the modes and their slopes", "known_error": "In our tests on 14 insulators without moments, half of 62 measured slopes, all under 10 cm⁻¹ per GPa, were met within 0.4, and nine in ten within 1.1."}, "notes": ["A Grüneisen parameter is −d ln ν/d ln V, and a slope is that times the frequency over the bulk modulus, both at zero pressure and 0 K.", "Polar modes are taken at their transverse frequencies.", "In our tests, two codes' Grüneisen parameters differed by up to 0.15 for lines above 170 cm⁻¹, and mostly by up to 0.4 for those from 90 to 150, and none under 90 was compared.", "The remaining notes are on the crystal's structure and ground state.", "A crystal with this formula and space group has been made, but this one began from another, predicted structure, and needn't have the same arrangement of atoms.", "The gap in r²SCAN is typically 20 to 30% too narrow, by our tests."], "structure": {"cell": {"a": 3.097, "c": 10.034}, "sites": [["Al", "2a", 0, 0, 0], ["Al", "2b", "1/3", "2/3", 0.2489], ["N", "2a", 0, 0, 0.3105], ["N", "2b", "1/3", "2/3", 0.0605]], "relaxed_in": "r²SCAN", "starting_structure": "a calculated one from the Open Quantum Materials Database"}, "values": {"highest_mode_slope_cm-1_per_GPa": 4.2, "highest_mode_gruneisen_parameter": 1.03, "least_gruneisen_parameter_of_modes_from_50_cm-1": -0.12, "modes": [{"frequency_cm-1": 172, "symmetry": "E2", "allowed_in": "Raman", "gruneisen_parameter": -0.05, "slope_cm-1_per_GPa": 0.0, "kinetic_energy_and_motion": "Al 69%, N 31%"}, {"frequency_cm-1": 180, "symmetry": "E2", "allowed_in": "Raman", "gruneisen_parameter": 0.02, "slope_cm-1_per_GPa": 0.0, "kinetic_energy_and_motion": "Al 68%, N 32%"}, {"frequency_cm-1": 243, "symmetry": "E1", "allowed_in": "Raman and infrared", "gruneisen_parameter": -0.12, "slope_cm-1_per_GPa": -0.1, "kinetic_energy_and_motion": "Al 71%, N 29%"}, {"frequency_cm-1": 360, "symmetry": "B1", "allowed_in": "neither Raman nor infrared", "gruneisen_parameter": 1.07, "slope_cm-1_per_GPa": 1.8, "kinetic_energy_and_motion": "Al 70%, N 30%"}, {"frequency_cm-1": 371, "symmetry": "B1", "allowed_in": "neither Raman nor infrared", "gruneisen_parameter": 1.11, "slope_cm-1_per_GPa": 1.9, "kinetic_energy_and_motion": "Al 70%, N 30%"}, {"frequency_cm-1": 573, "symmetry": "A1", "allowed_in": "Raman and infrared", "gruneisen_parameter": 1.03, "slope_cm-1_per_GPa": 2.8, "kinetic_energy_and_motion": "Al 97%"}, {"frequency_cm-1": 647, "symmetry": "A1", "allowed_in": "Raman and infrared", "gruneisen_parameter": 1.39, "slope_cm-1_per_GPa": 4.3, "kinetic_energy_and_motion": "N 63%, Al 37%; stretches Al–N"}, {"frequency_cm-1": 657, "symmetry": "E1", "allowed_in": "Raman and infrared", "gruneisen_parameter": 1.59, "slope_cm-1_per_GPa": 5.0, "kinetic_energy_and_motion": "N 71%, Al 29%; stretches Al–N"}, {"frequency_cm-1": 660, "symmetry": "E2", "allowed_in": "Raman", "gruneisen_parameter": 1.51, "slope_cm-1_per_GPa": 4.7, "kinetic_energy_and_motion": "N 68%, Al 32%; stretches Al–N"}, {"frequency_cm-1": 667, "symmetry": "E2", "allowed_in": "Raman", "gruneisen_parameter": 1.52, "slope_cm-1_per_GPa": 4.8, "kinetic_energy_and_motion": "N 68%, Al 32%; stretches Al–N"}, {"frequency_cm-1": 670, "symmetry": "E1", "allowed_in": "Raman and infrared", "gruneisen_parameter": 1.45, "slope_cm-1_per_GPa": 4.6, "kinetic_energy_and_motion": "N 66%, Al 34%; stretches Al–N"}, {"frequency_cm-1": 742, "symmetry": "A1", "allowed_in": "Raman and infrared", "gruneisen_parameter": 1.09, "slope_cm-1_per_GPa": 3.8, "kinetic_energy_and_motion": "N 100%"}, {"frequency_cm-1": 843, "symmetry": "B1", "allowed_in": "neither Raman nor infrared", "gruneisen_parameter": 1.04, "slope_cm-1_per_GPa": 4.2, "kinetic_energy_and_motion": "N 71%, Al 29%; stretches Al–N"}, {"frequency_cm-1": 853, "symmetry": "B1", "allowed_in": "neither Raman nor infrared", "gruneisen_parameter": 1.03, "slope_cm-1_per_GPa": 4.2, "kinetic_energy_and_motion": "N 70%, Al 30%; stretches Al–N"}], "bulk_modulus_GPa": 211, "percent_change_of_axes_for_1_percent_of_volume": {"a": 0.33, "c": 0.34}}, "measured": ["Measured on AlN (wurtzite, P63mc): bulk modulus 208 GPa (powder, high-pressure XRD).", "Measured on AlN (wurtzite, P63mc): bulk modulus 210 GPa (derived from measured elastic constants).", "Measured on AlN (wurtzite, P63mc): bulk modulus 209 GPa (ultrasonics)."], "ground_state": {"method": "r²SCAN", "program": "dft", "energy_above_hull_meV_per_atom": 13, "magnetic_order": "none"}, "notes_on_the_results": {"notes": ["A separate calculation of its harmonic spectrum, by frozen waves, found no imaginary mode at its own wavevectors.", "The remaining notes are on the crystal's structure and ground state.", "The crystal lies 13 meV per atom above another structure of this formula, a measured one (COD 9008860) in space group P6_3mc too but with its atoms arranged differently."]}, "run_times": {"this_property": ["r²SCAN relaxation in a fixed cell, 5 runs (8 atoms, 576 k-points): from 9 s (2 steps) to 13 s (4 steps) on 4 vCPUs (AMD EPYC), summing to 52 s.", "r²SCAN DFPT Γ-point phonons with their ground state (8 atoms, 192 k-points): 28 s on 4 vCPUs (Intel Xeon).", "r²SCAN DFPT Γ-point phonons with their ground state, 2 runs (8 atoms, 192 k-points): 5 to 7 s each on 16 vCPUs (AMD EPYC).", "Together these used 8.5 vCPU-minutes."]}}